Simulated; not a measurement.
{"what": "Modifying a surface, as before an etch: added S, on bare NiAl(110)", "coverage": "4 S atoms in the cell, which is 4.3 per nm², or 1/2 for each (1×1) cell of the unreconstructed face", "series": "The coverage changes, through 1, 4, 8, 12 and 16 in the cell.", "method": "Plane-wave PAW DFT in our DFT code, with a smooth cutoff centred on 570 eV, a Γ-centred 3×3 mesh, a dipole correction, and Gaussian smearing of 0.2 eV, extrapolated to zero. Slabs and gases were relaxed in r²SCAN+rVV10. RPBE and rev-vdW-DF2 are single points on the r²SCAN+rVV10 structures and lattice, and of those only rev-vdW-DF2 has dispersion. The cell keeps the untreated lattice, so a modified layer can be strained. Energies have no zero-point, thermal or spin–orbit terms, and none is a barrier. Each slab's energy had a search for lower electronic states, spin-polarised ones included. Each gas is the lowest of a few shapes, in each functional's own lowest spin, which needn't be the measured ground state.", "starting_surface": "Al₃₂Ni₃₂, over 92.4 Å². The slab was cut from the bulk crystal, with 4 atomic layers. The lowest 2 are held at the bulk's places.", "search": "Basin hopping with short anneals, on the learned potentials PET-MAD-XS and PET-MAD-S (1.6), which have no spin, tried 7,573 structures, with the added atoms on the surface, in its bonds and beneath it. The lowest structures with other added elements were also tried here, first on a learned potential. The surface's own atoms could move, but none was added or lost. A structure didn't count if a molecule had come off, if two like added atoms had bonded, if one lay among the held atoms, or if it stood over 6 Å above the starting top. DFT calculated 16 of them and relaxed 2, with PET-MAD-S choosing the optimiser's steps. DFT ranked them without spin, apart from the few that had a search for lower states, and then tried 1 of the others again with spin. The lowest in this cell needn't be the real surface's form, nor one that it can reach.", "known_errors": "This kind's check against measurements passed for structures, and missed for energies and levels. In r²SCAN+rVV10, 25 bond lengths of adatoms on metals, Si and Ge were off by a mean 1.3% (0.03 Å), and the commonest site was right in all 30 layers, though for I on Ni(100) the lowest structure was a rebuilt one, and not the measured overlayer. It overbound H, O, Cl and I on metals by a mean 12% of the bond to the free atom (0.41 eV in 14 cases, against a mark of 8%), and by 28% in the four with a halogen. On those 14, rev-vdW-DF2 erred by 12% and RPBE by 5%. They take the lowest calculated coverage, which can be below the measured one. In r²SCAN+rVV10, eight changes of a work function, ionisation energy or electron affinity were off by a mean 38% (0.51 eV, against a mark of 25%), and 11 of 12 measured signs were right. The largest error was 87% (2.6 eV), for O on diamond, where the search found a rebuilt layer that the real surface needn't have. Against nine measured enthalpies of reactions among main-group gases, the bare electronic energies were off by a mean 2% (0.16 eV) in r²SCAN+rVV10, 8% in RPBE, 5% in rev-vdW-DF2 and 2% in HSE06. Against four of tungsten's fluorides, which also lack spin–orbit coupling, r²SCAN+rVV10 overbound by a mean 7% (0.9 eV). Removal energies haven't been checked against measurements, and aren't etch rates. They can jump by several eV between coverages, with how well the hole heals. Of about 1,600 whose remaining atoms another calculation also reached, a fifth were over 10% lower with the rest in its lowest known form. RPBE's removal energies can be far below the others'. In one test each on Si, TiN and HfO₂, relaxing the slabs in RPBE at its own volume raised them by 1, 5 and 19% (up to 0.65 eV), which closed under a fifth of that difference. A second search, twice as hard and from another seed, ended over 0.05 eV a cell above or below the first in 3 of 78 plain overlayers, and in 33 of 76 rebuilt layers. Those 33 differed by a median 3% of the mean reaction energy (0.04 eV), and four by over 10%. On the same structures and one k-point, VASP differed from our DFT code by a mean 0.7% in both 173 reaction energies (0.01 eV) and 100 removal energies (0.03 eV).", "lowest_structure_in_r²SCAN+rVV10": "The added atoms lie on the surface, and break none of its back bonds.", "reaction_energies_eV (negative is downhill)": [{"reaction": "1/2 S₂(g) → S(surface)", "mean_from_the_starting_surface": {"r²SCAN+rVV10": -2.62, "RPBE": -1.95, "rev-vdW-DF2": -2.41}, "methods_on_its_sign": "they agree", "mean_from_1_to_4_in_the_cell": {"r²SCAN+rVV10": -2.6, "RPBE": -1.93, "rev-vdW-DF2": -2.39}}, {"reaction": "S(g) → S(surface)", "mean_from_the_starting_surface": {"r²SCAN+rVV10": -5.04, "RPBE": -4.29, "rev-vdW-DF2": -4.87}, "methods_on_its_sign": "they agree"}, {"reaction": "H₂S(g) → S(surface) + H₂(g)", "mean_from_the_starting_surface": {"r²SCAN+rVV10": -1.8, "RPBE": -1.18, "rev-vdW-DF2": -1.64}, "methods_on_its_sign": "they agree"}], "taking_off_an_atom": {"about": "The energy to take one atom of the surface into the gas, alone or with ligands from within 5 Å. PET-MAD-S ranked up to 12 unlike atoms that have enough within that reach, mostly with only their own and the nearest others, and DFT relaxed what the easiest of those left behind. That had no further search, so each value is an upper bound on its reaction's energy in this cell. A lone atom was taken from a modified site. Bonds and moves are net changes, since a like atom can drop into the hole. Only these products were tried.", "from_this_surface": [{"leaves_as": "Ni(g)", "its_unpaired_electrons_in_r²SCAN+rVV10": 2, "energy_eV": {"r²SCAN+rVV10": 5.7, "RPBE": 4.93, "rev-vdW-DF2": 5.66}, "methods_on_the_sign": "they agree", "bonds_cut": {"Al–Ni": 6, "Ni–S": 1}, "net_bonds_gained_by_the_rest": {"Al–S": -3}, "atoms_tried": 1, "largest_move_of_the_rest_Å": 0.54}], "from_the_starting_surface": [{"leaves_as": "Ni(g)", "its_unpaired_electrons_in_r²SCAN+rVV10": 2, "energy_eV": {"r²SCAN+rVV10": 5.87, "RPBE": 5.21, "rev-vdW-DF2": 5.91}, "methods_on_the_sign": "they agree", "bonds_cut": {"Al–Ni": 6}, "atoms_tried": 1, "largest_move_of_the_rest_Å": 0.11}]}, "the_modified_layer": {"about": "All in r²SCAN+rVV10, as means over each group. For the surface's own atoms, two numbers are the values before and after the modification. Bonds are judged by distance. A back bond joins two of the starting surface's atoms, other than H and terminal groups, and counts as broken once it's 25% longer or another atom has gone into it. ICOHP (more negative for a stronger covalent bond, and not a bond energy) and the bond order ICOBI come from our DFT code's own, still provisional projection, and compare only between bonds of the same elements. Bader's charges are left out where their basins are in doubt. Löwdin's depend on the projection, and show only trends.", "added_atoms": [{"atoms": "4 S, bonded to 2 Al and 2 Ni", "height_over_those_Å": 1.55, "Bader_charge_e": -1.09, "Löwdin_charge_e": -0.28, "S–Ni": {"length_Å": 2.245, "ICOHP_eV": -1.77, "ICOBI": 0.28}, "S–Al": {"length_Å": 2.464, "ICOHP_eV": -4.06, "ICOBI": 0.59}}], "lowest_and_highest_added_atom_over_the_starting_top_Å": [1.46, 1.46], "mean_distance_to_the_nearest_like_added_atom_Å": {"S": 4.94}, "the_surface's_atoms": [{"atoms": "8 Al, bonded to 1 S of the added atoms", "rise_Å": 0.0, "Bader_charge_e": [1.51, 1.82], "change_of_Löwdin_charge_e": 0.17, "back_bonds_an_atom": {"before": 6.0, "kept": 6.0}, "kept_back_bonds": {"to": "Ni", "length_Å": [2.508, 2.495], "ICOHP_eV": [-1.42, -1.31], "ICOBI": [0.242, 0.209]}}, {"atoms": "8 Ni, bonded to 1 S of the added atoms", "rise_Å": 0.02, "Bader_charge_e": [-1.81, -1.41], "change_of_Löwdin_charge_e": 0.02, "back_bonds_an_atom": {"before": 6.0, "kept": 6.0}, "kept_back_bonds": {"to": "Al", "length_Å": [2.448, 2.463], "ICOHP_eV": [-1.56, -1.39], "ICOBI": [0.263, 0.224]}}], "broken_back_bonds_in_the_cell": 0}, "levels_eV": {"work_function_before_and_after": {"r²SCAN+rVV10": [4.87, 5.12], "RPBE": [4.62, 4.89], "rev-vdW-DF2": [4.89, 5.15]}, "its_change": {"r²SCAN+rVV10": 0.25, "RPBE": 0.27, "rev-vdW-DF2": 0.27}}, "other_structures": {"others_that_r²SCAN+rVV10_relaxed_to_within_0.01_to_0.2_eV_a_cell": 0, "some_with_other_sites_or_bonds (which needn't be the next lowest)": [{"r²SCAN+rVV10_energy_above_this_one_eV_a_cell": 1.12, "added_atoms": "1 S bonded to 2 Al and 1 Ni; 1 S bonded to 2 Al and 2 Ni; 1 S bonded to 3 Al and 1 Ni; 1 S bonded to 3 Ni. Broken bonds of the surface's own: 7. New ones: 6."}]}, "structure": {"about": "Relaxed in r²SCAN+rVV10, in Cartesian Å, and without its 32 deepest atoms.", "cell": [[11.43, 0.0, 0.0], [-5.715, 8.082, 0.0], [0.0, 0.0, 26.0]], "added": ["S 7.14 0.01 9.60", "S 4.29 4.04 9.60", "S -1.43 4.04 9.60", "S 1.43 0.00 9.60"], "others": ["Al 1.43 6.10 8.13", "Al -4.29 6.11 8.13", "Al 4.29 2.06 8.13", "Al -1.43 2.06 8.13", "Al 7.14 1.98 8.13", "Al 4.29 6.02 8.13", "Al -1.43 6.02 8.13", "Al 1.43 1.98 8.13", "Ni 5.61 8.08 7.96", "Ni 2.75 4.04 7.96", "Ni 8.46 4.04 7.96", "Ni -0.11 8.08 7.96", "Ni 0.11 4.04 7.96", "Ni -2.75 8.08 7.96", "Ni 5.82 4.04 7.96", "Ni 2.97 8.08 7.96", "Ni 2.86 2.02 6.06", "Ni 5.71 2.02 6.06", "Ni 8.57 2.02 6.06", "Ni 0.00 2.02 6.06", "Ni -2.86 6.06 6.06", "Ni 5.71 6.06 6.06", "Ni 0.00 6.06 6.06", "Ni 2.86 6.06 6.05", "Al 1.43 0.00 6.02", "Al -1.43 4.04 6.02", "Al 4.29 4.04 6.02", "Al 7.14 0.00 6.02", "Al 10.00 0.00 5.99", "Al 4.29 0.00 5.99", "Al 7.14 4.04 5.99", "Al 1.43 4.04 5.99"]}, "run_times": ["r²SCAN+rVV10 relaxation of the starting surface in our DFT code, with other functionals' single points (64 atoms): 1,199 s on 16 vCPUs (AMD EPYC).", "r²SCAN+rVV10 relaxations of a gas in our DFT code, with other functionals' single points, 5 runs (1 to 3 atoms): 29 to 671 s each on 8 vCPUs (AMD EPYC).", "relaxations with the treatment undone, on the learned potential PET-MAD-S (1.6): 21 s on 32 vCPUs (Intel Xeon).", "r²SCAN+rVV10 relaxations of the surfaces that products leave behind, in our DFT code, with other functionals' single points, 2 runs (63 to 67 atoms): 734 to 813 s each on 32 vCPUs (AMD EPYC, Intel Xeon).", "basin hopping on the learned potentials PET-MAD-XS and PET-MAD-S (1.6), 2 runs (68 atoms): 424 to 519 s each on 16 vCPUs (AMD EPYC, Intel Xeon).", "r²SCAN+rVV10 relaxations of a coverage's candidates in our DFT code, with other functionals' single points, 2 runs (68 atoms): 597 to 2,139 s each on 32 vCPUs (Intel Xeon).", "relaxations with a learned potential, and not DFT (68 atoms): 1 s on one shared H100."]}